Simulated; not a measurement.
{"formula": "HfPdAg", "space_group": "C2/m", "property": "electric field gradients and quadrupole couplings", "method": {"name": "r²SCAN", "program": "our DFT code", "known_error": "In our tests on 74 crystals, 83 quadrupole couplings of various elements lay typically 10% from the measured ones, and within 25% four times in five, though small ones can be far off."}, "notes": ["The gradients are for atoms at rest. Vzz is the tensor's principal value of largest size. A coupling is the size of eQVzz/h, for the isotope's tabulated quadrupole moment Q (Stone, IAEA, INDC(NDS)-0833, 2021).", "Spin–orbit coupling is left out, which can move the gradients at and beside Hf. In our tests it moved some heavy elements' by next to nothing, and Bi's in Bi₂Se₃ by over half.", "The gradient at Pd is what is left of large parts that cancel. In our repeats of gradients over 0.3 × 10²¹ V/m² that passed our other checks, our DFT code's and VASP's sizes differed by over a quarter at 3 of 36 sites of Pd and 12 of 55 of Pt."], "caution": "Some of these results are doubtful; see the notes after them.", "values": {"sites": {"Hf": {"Vzz_1e21_V_per_m2": 2.31, "asymmetry": 0.61, "Vzz_axis": "at 43° to its shortest bond (to Pd)", "isotope": "177Hf", "quadrupole_coupling_size_MHz": 188, "highest_NQR_line_MHz": 38.8}, "Pd": {"Vzz_1e21_V_per_m2": -6.78, "asymmetry": 0.12, "isotope": "105Pd", "quadrupole_coupling_size_MHz": 108, "highest_NQR_line_MHz": 32.3}, "Ag": {"Vzz_1e21_V_per_m2": -4.36, "asymmetry": 0.19}}}, "structure": {"cell": {"a": 9.38, "b": 3.442, "c": 7.07, "beta": 112.23}, "sites": [["Hf", "4i", 0.0077, 0, 0.2706], ["Pd", "4i", 0.3359, 0, 0.4127], ["Ag", "4i", 0.3343, 0, 0.9215]], "relaxed_in": "r²SCAN", "starting_structure": "a calculated one from the Alexandria database"}, "ground_state": {"method": "r²SCAN", "program": "our DFT code", "energy_above_hull_meV_per_atom": 6, "magnetic_order": "none"}, "notes_on_the_results": {"notes": ["At Pd and Ag, a coarser mesh of k-points may change the gradient by up to a quarter, or by 0.04 × 10²¹ V/m² where it is small.", "The remaining notes are on the crystal's structure and ground state.", "The crystal lies 6 meV per atom above another structure of this formula, one from OQMD in space group Cmcm."]}, "run_times": {"this_property": ["Our DFT code, r²SCAN single point with electric field gradients, 2 runs (6 atoms): 22 s (1,920 k-points) and 50 s (3,888 k-points) on 16 vCPUs (Intel Xeon)."]}}